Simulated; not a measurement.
{"subject": "β-Ga₂O₃ with Sc on 4.17% of the Ga sites (1.6×10²¹ cm⁻³)", "series": ["Dopants on 4.17% of the Ga sites of β-Ga₂O₃ (1.6×10²¹ cm⁻³)", "Sc on Ga in β-Ga₂O₃"], "host": {"name": "β-Ga₂O₃", "space_group": "C2/m", "conventional_vectors_ang": {"a": [12.256, 0.0, 0.005], "b": [0.0, 3.04, 0.0], "c": [-1.389, 0.0, 5.641]}, "about": "Its lattice was relaxed beforehand in our DFT code, with r²SCAN.", "conduction_edge_at": "Γ", "valence_edge_at": "a point 0.70 Å⁻¹ from Γ"}, "cell": {"about": "One neutral dopant in a periodic cell with the undoped lattice, so the dopants form an ordered array, all of them substitutional, with no pairs, clusters or compensating defects. It doesn't show whether so much can be dissolved, or how much of it would be active in a real sample. In particular, one neutral dopant can't form a negative DX centre by taking another's electron.", "formula": "Ga23O36Sc", "nearest_dopants_apart_ang": 8.7, "vectors_ang": [[4.74, 4.56, 5.643], [-4.74, 4.56, -5.643], [-7.517, 4.56, 5.638]]}, "structure": {"method": "r²SCAN in VASP 6.6.1 (our patched build), on a k-mesh of 3×3×3, through Γ, with our own optimiser. PBEsol first relaxed 12 starts with no symmetry in a cell of 60 atoms: the dopant on each of the 2 distinct sites, and on the best one or two, with its neighbours moved out or in, with a bond broken in either of two ways, and shaken. r²SCAN then relaxed the lowest few there, each with the symmetry that it nearly had, and the best once more with no symmetry and a bond stretched. A form with less symmetry is taken only if it's lower by about 0.03 eV. In r²SCAN, a dopant whose valence differs from the replaced atom's began with a moment, and unless one is given lost it, or was lower without it. A hybrid's own relaxation, which wasn't run, might trap a carrier that this leaves free.", "site": "Ga 4i, beside 6 O", "point_group": "m", "keeps_the_site's_symmetry": true, "dopant's_move_ang": 0.06, "bonds_ang": ["O 2.020", "O 2.029", "O 2.029", "O 2.121", "O 2.169", "O 2.169"], "the_replaced_atom's_bonds_ang": ["O 1.938", "O 1.945", "O 1.945", "O 2.012", "O 2.073", "O 2.073"], "atoms_near_the_dopant_ang": ["Sc 0.000 0.000 0.000", "O 1.998 0.000 0.302", "O -0.415 1.613 1.159", "O -0.415 -1.613 1.159", "O -1.972 0.000 -0.781", "O 0.152 1.581 -1.477", "O 0.152 -1.581 -1.477", "Ga -0.009 -3.062 -0.058", "Ga -0.009 3.062 -0.058", "Ga -1.734 1.521 -2.149", "Ga -1.734 -1.521 -2.149", "Ga 0.098 1.541 2.912", "Ga 0.098 -1.541 2.912", "O 1.086 0.000 3.129", "Ga -3.274 0.000 0.548", "Ga 2.948 -1.538 0.577", "Ga 2.948 1.538 0.577", "O 2.465 0.000 -2.470", "Ga 1.485 1.532 -2.775", "Ga 1.485 -1.531 -2.775", "O -1.354 0.000 -3.307", "O 1.908 -3.033 0.283", "O 1.908 3.033 0.283", "O -2.755 0.000 2.315", "O -1.912 3.051 -0.749", "O -1.912 -3.051 -0.749"], "other_forms": [{"energy_over_it_eV": 0.82, "site": "Ga 4i, beside 4 O", "point_group": "m", "keeps_the_site's_symmetry": true, "dopant's_move_ang": 0.09, "bonds_ang": ["O 1.933", "O 1.947", "O 1.947", "O 1.981"]}]}, "lattice_strain": {"method": "r²SCAN in VASP 6.6.1 (our patched build): the doped cell's stress, less the undoped cell's and corrected for the plane waves' cutoff and the forces left on its atoms, over the host's stiffness. This is the strain that would free the cell, to first order, averaged over the dopant's orientations. It includes the free carriers' own effect. The bands below are at the undoped lattice, and the gap's further change is the undoped host's under this strain, in r²SCAN.", "known_error": "Against measured lattices, for 17 dopants in Si, Ge, diamond, GaAs, GaSb and two oxides, the median error in the strain over the dopants' density was 0.25 Å³, or 9%, with every sign right, which passed our check. In those oxides, Nb's in SrTiO₃ was 1% too large, and Sn's in In₂O₃ 37% too small. It has no layered host.", "mean_linear_strain_percent": 0.335, "by_axis_percent": {"along a": 0.427, "along b": 0.367, "normal to a and b": 0.21}, "linear_strain_over_the_dopants'_density_ang3": 2.11, "gap's_further_change_eV": -0.079}, "bands": {"method": "Each method is a self-consistent run in VASP 6.6.1 (our patched build) on the structure above, with a Gaussian smearing of 0.08 eV and no spin–orbit coupling. Our own script unfolds its orbitals by projecting them on the host's Bloch states. A doped cell's band edge is where most of the weight of the host's edge state has gone, so the dopant's own states may lie in the gap beyond it. Where the dopant splits degenerate states, an edge or valley is the mean of those that fold onto one k-point of the cell. Changes are from the same cell with no dopant, and an edge's own shift is against the mean potential at the cores of the host's atoms beyond the dopant's neighbours. A share on an atom is that of the weight within all the atoms' spheres. Carriers count as free where over half of their orbital (or 35%, if that gives a whole number of them) lies on the host's few states nearest the edge, or nearly all on its nearest dozen, and the edge itself holds some. Two filled orbitals that share one such state evenly count as one. The plane waves reach 430 eV, with the PAW files Ga_d_GW, O_GW and Sc_sv. The array folds host states near the conduction edge onto each other, and the dopant's self-consistent potential mixes them. The scattering potential is the root-mean-square matrix element between those that first become nearly level, about 1.21 eV from the edge and 0.67 Å⁻¹ apart, times the cell's volume. Where a second band is nearly level at the same wavevector, the mean includes the element with it too, which may be zero by symmetry. In the Born approximation the rate of scattering between them goes as its square. It isn't a mobility, and says nothing of scattering between other states. It's left out where the dopant mixes them strongly with further levels. Levels are from the doped cell's valence edge, and their ranges are over the k-points that were run. The dopant's own are the states with over a quarter of their weight on it, within the energies that were looked at.", "known_error": "For 11 isovalent dopants in tetrahedral hosts and In₂O₃, HSE06's change of gap, with the lattice free, always had the measured sign, and a median error of 0.02 eV, or 18% (15 to 34% in the meta-GGAs). It missed our check on the differences between one host's dopants. In our tests on F in ZnO and Al in Si, a cutoff of 620 eV with finer grids moved the meta-GGAs' change of gap, Fermi level and mass by at most 1%. For Al in 54 atoms of Si, a finer k-mesh moved HSE06's by 3%, 1% and under 1%. The array's shape matters. For 147 dopants in two shapes of cell, scaled to one concentration, r²SCAN's change of gap differed by a median of 0.012 eV (28% of it), and for one in ten by over 0.04 eV, or more than its own size. ", "HSE06, a screened hybrid": {"k_mesh": "2×2×2, shifted off Γ", "spin": "It was run without spin.", "outcome": "It gives no free carriers.", "undoped_gap_eV": 4.149, "gap_change_eV": 0.155, "conduction_edge": {"shift_eV": 0.14, "weight_kept_percent": 97, "on_the_dopant_percent": 0.7}, "valence_edge": {"shift_eV": -0.015, "weight_kept_percent": 99, "on_the_dopant_percent": 0.1}, "gap_between_the_cell's_filled_and_empty_bands_at_the_k_points_run_eV": 4.303, "conduction_band_at_the_level_that_one_electron_for_each_dopant_would_reach": {"slope_over_the_undoped_band's": 0.99, "with_only_the_seven_nearest_put_down_to_the_array": 0.98, "with_the_array's_own_slowing": 0.97, "weight_kept_percent": 97, "on_the_dopant_percent": 0.5, "mostly_in_its_shell": "s", "on_the_replaced_atom_when_undoped_percent": 2.1}, "scattering_potential_for_electrons_eV_ang3": 46.0, "dopant's_own_levels": [{"shell": "d", "lies": "in the conduction band", "mean_eV": 7.39, "range_eV": [7.07, 7.64], "filled_percent": 0, "on_the_dopant_percent": 65}], "energies_looked_at_eV": [-1.2, 7.8]}, "r²SCAN, a meta-GGA": {"k_mesh": "4×4×4, shifted off Γ", "spin": "It was run without spin.", "outcome": "It gives no free carriers.", "undoped_gap_eV": 2.964, "gap_change_eV": 0.159, "conduction_edge": {"shift_eV": 0.142, "weight_kept_percent": 96, "on_the_dopant_percent": 0.7}, "valence_edge": {"shift_eV": -0.018, "weight_kept_percent": 99, "on_the_dopant_percent": 0.1}, "gap_between_the_cell's_filled_and_empty_bands_at_the_k_points_run_eV": 3.123, "conduction_band_at_the_level_that_one_electron_for_each_dopant_would_reach": {"slope_over_the_undoped_band's": 0.99, "with_only_the_seven_nearest_put_down_to_the_array": 0.98, "with_the_array's_own_slowing": 0.97, "weight_kept_percent": 97, "on_the_dopant_percent": 0.6, "mostly_in_its_shell": "s", "on_the_replaced_atom_when_undoped_percent": 2.0}, "scattering_potential_for_electrons_eV_ang3": 44.0, "dopant's_own_levels": [{"shell": "d", "lies": "in the conduction band", "mean_eV": 5.91, "range_eV": [5.57, 6.3], "filled_percent": 0, "on_the_dopant_percent": 68}], "energies_looked_at_eV": [-1.2, 6.6]}, "TASK, a meta-GGA made for band gaps": {"k_mesh": "4×4×4, shifted off Γ", "spin": "It was run without spin.", "outcome": "It gives no free carriers.", "undoped_gap_eV": 4.058, "gap_change_eV": 0.162, "conduction_edge": {"shift_eV": 0.141, "weight_kept_percent": 96, "on_the_dopant_percent": 0.5}, "valence_edge": {"shift_eV": -0.021, "weight_kept_percent": 99, "on_the_dopant_percent": 0.1}, "gap_between_the_cell's_filled_and_empty_bands_at_the_k_points_run_eV": 4.22, "conduction_band_at_the_level_that_one_electron_for_each_dopant_would_reach": {"slope_over_the_undoped_band's": 0.99, "with_only_the_seven_nearest_put_down_to_the_array": 0.98, "with_the_array's_own_slowing": 0.96, "weight_kept_percent": 96, "on_the_dopant_percent": 0.6, "mostly_in_its_shell": "d", "on_the_replaced_atom_when_undoped_percent": 2.1}, "scattering_potential_for_electrons_eV_ang3": 50.0, "dopant's_own_levels": [{"shell": "d", "lies": "in the conduction band", "mean_eV": 6.63, "range_eV": [6.33, 6.89], "filled_percent": 0, "on_the_dopant_percent": 72}], "energies_looked_at_eV": [-1.2, 7.7]}, "LAK, a meta-GGA made for gaps and bonding": {"k_mesh": "4×4×4, shifted off Γ", "spin": "It was run without spin.", "outcome": "It gives no free carriers.", "undoped_gap_eV": 3.243, "gap_change_eV": 0.159, "conduction_edge": {"shift_eV": 0.14, "weight_kept_percent": 96, "on_the_dopant_percent": 0.7}, "valence_edge": {"shift_eV": -0.018, "weight_kept_percent": 99, "on_the_dopant_percent": 0.1}, "gap_between_the_cell's_filled_and_empty_bands_at_the_k_points_run_eV": 3.401, "conduction_band_at_the_level_that_one_electron_for_each_dopant_would_reach": {"slope_over_the_undoped_band's": 0.99, "with_only_the_seven_nearest_put_down_to_the_array": 0.98, "with_the_array's_own_slowing": 0.97, "weight_kept_percent": 97, "on_the_dopant_percent": 0.6, "mostly_in_its_shell": "s", "on_the_replaced_atom_when_undoped_percent": 2.1}, "scattering_potential_for_electrons_eV_ang3": 43.0, "dopant's_own_levels": [{"shell": "d", "lies": "in the conduction band", "mean_eV": 6.11, "range_eV": [5.79, 6.36], "filled_percent": 0, "on_the_dopant_percent": 70}], "energies_looked_at_eV": [-1.2, 6.9]}, "agreement": "The methods agree on the number of free carriers. At the undoped lattice the gap widens in HSE06, r²SCAN, TASK and LAK."}, "run_times": ["PBEsol relaxation of a doped cell in VASP, 12 runs (60 atoms): 235 to 708 s each on 8 vCPUs (AMD EPYC, Intel Xeon).", "r²SCAN relaxation of a doped cell in VASP, 3 runs (60 atoms): 1,220 to 1,653 s each on 32 vCPUs (AMD EPYC).", "r²SCAN stress of the doped cell in VASP (60 atoms): 946 s on 32 vCPUs (AMD EPYC).", "r²SCAN stress of the undoped cell in VASP (60 atoms): 1,383 s on 32 vCPUs (AMD EPYC).", "r²SCAN bands of the doped cell in VASP (60 atoms): 1,552 s on 32 vCPUs (Intel Xeon).", "r²SCAN bands of the undoped cell in VASP (60 atoms): 1,016 s on 32 vCPUs (AMD EPYC).", "TASK bands of the doped cell in VASP (60 atoms): 1,115 s on 32 vCPUs (AMD EPYC).", "TASK bands of the undoped cell in VASP (60 atoms): 1,125 s on 32 vCPUs (AMD EPYC).", "LAK bands of the doped cell in VASP (60 atoms): 577 s on 32 vCPUs (Intel Xeon).", "LAK bands of the undoped cell in VASP (60 atoms): 1,066 s on 32 vCPUs (AMD EPYC).", "HSE06 bands of the doped cell in VASP (60 atoms): 5,461 s on 32 vCPUs (AMD EPYC).", "HSE06 bands of the undoped cell in VASP (60 atoms): 4,177 s on 32 vCPUs (AMD EPYC)."]}